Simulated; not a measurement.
{"formula": "EuWO4", "space_group": "I4_1/a", "property": "magnetic ground state among collinear orders", "method": {"name": "r²SCAN", "program": "dft", "known_error": "On compounds whose moments are Eu's in our tests, it told rightly whether a magnet has a net moment or is an antiferromagnet in 40 of 65, gave a net moment to 25 of the 51 antiferromagnets, and gave moments to all 6 that have no magnetic order. Its competing phases and elements may have used any of our builds. Put on one zero, their energies agreed within 0.13 meV per atom in nine of ten, but about one magnetic run in fifty ended in another state."}, "notes": ["The moments are spins alone, and a site's is that within a sphere whose radius is about 0.4 of its atom's shortest bond.", "The values with spin–orbit coupling rest on a further run, with no atom moved and the spins started along c. All the others leave it out.", "r²SCAN can make the volume of a compound of divalent Eu 5% too small.", "r²SCAN puts europium's filled 4f states too high, so the real gap may be much wider than r²SCAN's.", "The ground state's two gaps alone don't show whether spin–orbit coupling has inverted the bands.", "With spin–orbit coupling a gap in r²SCAN is usually too narrow, unless the bands are inverted, so it needn't be nearer the real one than the gap without."], "caution": "Some of these results are doubtful; see the notes after them.", "structure": {"origin_choice": 2, "cell": {"a": 5.38, "c": 11.735}, "sites": [["Eu", "4a", 0, 0.25, 0.125], ["W", "4b", 0, 0.25, 0.625], ["O", "16f", 0.147, 0.012, 0.7085]], "relaxed_in": "r²SCAN", "starting_structure": "a calculated one from the Open Quantum Materials Database"}, "values": {"magnetic_order": "ferromagnetic", "kind_of_order_is_decided_in_this_method": true, "net_moment_μB_per_formula_unit": 7.0, "magnetisation_T": 0.96, "site_moments_μB": {"Eu": 6.66, "W": 0.06}, "with_spin_orbit": {"sizes_of_spin_moments_μB": {"Eu": 6.62}, "net_spin_moment_μB_per_formula_unit": 6.97}, "without_it_on_the_same_k_points": {"sizes_of_spin_moments_μB": {"Eu": 6.66}, "net_spin_moment_μB_per_formula_unit": 7.0}, "list_of_orders": [{"order": "parallel spins", "energy_meV_per_magnetic_atom": 0}, {"order": "spins opposed in 1/4 of the Eu–Eu pairs at 3.98 Å, half at 5.38 Å and half at 6.69 Å", "energy_meV_per_magnetic_atom": 4.3}, {"order": "spins opposed in half of the Eu–Eu pairs at 3.98 Å, none at 5.38 Å and half at 6.69 Å", "energy_meV_per_magnetic_atom": 4.7}, {"order": "spins opposed in 1/4 of the Eu–Eu pairs at 3.98 Å, half at 5.38 Å and 3/4 at 6.69 Å", "energy_meV_per_magnetic_atom": 5.3}, {"order": "spins opposed in all of the Eu–Eu pairs at 3.98 Å, none at 5.38 Å and all at 6.69 Å", "energy_meV_per_magnetic_atom": 6.7}]}, "ground_state": {"method": "r²SCAN", "program": "dft", "energy_above_hull_meV_per_atom": 0}, "notes_on_the_results": {"notes": ["By their coarse meshes of k-points, the list's energies can be several meV off.", "Learned potentials relaxed some other structures of this formula and put them higher, and DFT didn't calculate them, so one may still be lower.", "This is the lowest state found from seven collinear starts. The list's distances and energies, per Eu, are from rougher runs with fewer k-points, on the structure relaxed from parallel spins. With the full k-points, and relaxed only where that promised a gain, the best other state of short period (spins opposed in half of the pairs at 3.98 Å, none at 5.38 Å and half at 6.69 Å) lies 4.7 meV per Eu higher. An order that turns over less often, as with two layers up and two down, or unevenly, as with one spin in four, lies closer to parallel spins, at +4.2 meV per Eu with the full k-points, but isn't counted as the best other state. The list leaves out further states, from +5.8 up."]}}